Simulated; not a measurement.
{"formula": "AgInW2O8", "space_group": "P2/c", "property": "point defect", "of": {"defect": "Mg on In's site"}, "method": {"name": "DD-RSH-CAM supercell at one k-point, with the atoms held where r²SCAN left them after a search in PBEsol, and corrected for its size", "program": "VASP 6.6.1, with our DFT code for the band gap and the permittivities, and pydefect 0.10.1 for the correction", "known_error": "Four deep acceptors' levels were 0.4 to 1.2 eV deeper than measured."}, "notes": ["Charges from +1 to −1 were calculated, in a supercell of 96 atoms whose images lie 11.6 Å apart. There, at one mean-value k-point, away from Γ, VASP relaxed eight defect structures with PBEsol, and then, with r²SCAN, the best at each charge that the defect held. A relaxation stops, often at its first step in the second functional, once it is predicted to gain under 4 meV more in the first or 8 meV in the second, and that gain is counted. One that runs out of steps may have up to 50 meV left. The size correction (after Kumagai and Oba) uses a static permittivity of 11.0 to 17.4 by axis.", "Only the nearest neighbours are listed, so longer bonds may be left out.", "The remaining notes are on the crystal's structure and ground state.", "r²SCAN puts Cu's and Ag's filled d levels too high, so such a compound's gap is typically 0.8 to 1.5 eV too narrow, and can close."], "caution": "Some of these results are doubtful; see the notes after them.", "structure": {"cell": {"a": 10.271, "b": 5.84, "c": 5.039, "beta": 90.84}, "sites": [["Ag", "2e", 0, 0.186, 0.25], ["In", "2f", 0.5, 0.1858, 0.25], ["W", "4g", 0.2597, 0.3223, 0.7549], ["O", "4g", 0.1476, 0.1319, 0.6197], ["O", "4g", 0.1714, 0.4051, 0.0622], ["O", "4g", 0.369, 0.3961, 0.4514], ["O", "4g", 0.3847, 0.1234, 0.8963]], "relaxed_in": "r²SCAN", "starting_structure": "a calculated one from the Materials Project"}, "values": {"host_band_gap_eV": 4.71, "stable_charges": [0, -1], "further_charges_may_be_stable": true, "transition_levels": [{"charges": "0/-1", "above_valence_band_eV": 0.92, "below_conduction_band_eV": 3.79}]}, "ground_state": {"method": "r²SCAN", "program": "our DFT code", "energy_above_hull_meV_per_atom": 0, "magnetic_order": "none"}, "notes_on_the_results": {"notes": ["VASP then ran DD-RSH-CAM on two of the defect's structures and on the perfect cell, with the atoms held. Those are the states that were stable in r²SCAN or might become so, and the hybrid hasn't tested any other charge. The valence-band top is the perfect cell's highest level, moved by r²SCAN's step from its k-point to the true top, and the gap of 4.7 eV is DD-RSH-CAM's by our DFT code. These values leave out spin–orbit coupling, which narrows the ground state's gap by 0.08 eV. DD-RSH-CAM's share of exact exchange falls from 100% at short range to 20% at long range, which is the inverse of the crystal's electronic permittivity, and is half way between at 0.3 Å. Where a band edge is made of d levels whose shell isn't full, DD-RSH-CAM's gap can be far too wide: by 1 to 3 eV in the monoxides from MnO to NiO (Liu et al., 2020, J. Phys.: Condens. Matter 32, 015502). In our tests it is 0.7 eV too wide in TiO₂, whose shell is empty, and in LiCoO₂, whose cobalt has no moment, it is 6.5 eV where HSE06 gives 4.2.", "As the Fermi level rises through the gap, the defect's charge goes from 0 to −1. (0/−1) lies 0.92 eV above the valence-band top and 3.79 eV below the conduction-band bottom. No positive state was found to be stable in the gap (but no starting structure put a second hole into the first one's distortion).", "Counting from the valence-band top, the study from r²SCAN's energies, in HSE06's gap of 3.5 eV, has (0/−1) at 0.67 eV. That puts (0/−1) 2.85 eV below HSE06's conduction-band bottom. That study's energy at a charge of 0 isn't plain r²SCAN's, whose self-interaction tends to spread a carrier. The trapped hole's energy is taken from its orbital, as calculated in the same structure without that carrier.", "At a charge of −1, it has 6 O at 2.06 to 2.27 Å, where In had 6 O at 2.09 to 2.29 Å. At a charge of 0, with one unpaired electron and 54% of the atoms' spin on one Ag, it has 6 O at 2.06 to 2.34 Å, where In had 6 O at 2.09 to 2.29 Å.", "At a charge of 0, DD-RSH-CAM leaves a force of 1.1 eV/Å, net of any in the perfect cell, on an atom, so that state might gain up to some tenths of an eV by relaxing. With self-interaction taken out, the study in r²SCAN traps a hole 0.67 eV from the valence-band top, at a charge of 0. Methods can differ by half an eV or more on such a carrier, even on one structure.", "Another form of this crystal is 3 meV per atom lower, so this one may be unstable to a distortion that this supercell can't hold."]}, "run_times": {"this_property": ["Our DFT code, r²SCAN DFPT permittivity and Born charges with their ground state (24 atoms, 48 k-points, further k-points of its own for the field's response): 35 s on 16 vCPUs (AMD EPYC).", "Our DFT code, RPA@r²SCAN dielectric matrix at one q-point with its ground state (24 atoms, 2 k-points, 1,261 empty bands, 150 eV screening cutoff): 39 s on 16 vCPUs (AMD EPYC).", "Our DFT code, DD-RSH-CAM single point (24 atoms, 36 k-points): 2.4 min on 16 vCPUs (AMD EPYC).", "Our DFT code, DD-RSH-CAM's screened stand-in single point with band energies (24 atoms, 36 k-points, bands at 6 k-points): 4.5 min on 16 vCPUs (AMD EPYC).", "Our DFT code, r²SCAN single point (24 atoms, 36 k-points): 15 s on 4 vCPUs (AMD EPYC).", "Our DFT code, HSE06 single point with band energies (24 atoms, 36 k-points, bands at 6 k-points): 3.8 min on 16 vCPUs (AMD EPYC).", "Our DFT code, r²SCAN single point with band energies (24 atoms, 64 k-points, bands at 4 k-points): 21 s on 4 vCPUs (AMD EPYC).", "Our DFT code, r²SCAN DFPT Γ-point phonons, permittivity and Born charges with their ground state (24 atoms, 48 k-points, further k-points of its own for the field's response): 87 s on 16 vCPUs (AMD EPYC).", "pydefect, finite-size charge corrections, 14 runs: 2 to 3 s each on 4 vCPUs, summing to 34 s.", "Its runs, timed or not, include those on the perfect crystal, and the semilocal search for the defect's structures."]}}